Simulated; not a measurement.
{"step": "Mo(CH2CHCH2)Cp(CO)2* → MoCp(CO)2* + CH2CHCH2*", "covered_by": "H*, 20 in the cell, or 11.4 a nm²", "abbreviations": {"Cp": "cyclopentadienyl, C5H5"}, "face": "Mo(110)", "about": "Part of a network of reactions for the thermal atomic layer deposition of Mo on itself. The slab was cut from the crystal at rev-vdW-DF2's lattice (a = 3.149 Å), and is 6.7 Å thick, with its lowest 50% of atoms held. In rev-vdW-DF2's tests of this slab with Cl, CO and an adatom, a finer k-mesh than the energies' moved an energy of adsorption by up to 0.03 eV (1.5%), a wider cell (where the site was the same) by 0.02 eV (0.8%), and more held layers by 0.02 eV (0.9%), where the percentages are of those energies' mean size. ", "method": "Plane-wave PAW DFT in our DFT code. rev-vdW-DF2 made the structures and vibrations, from starts that learned potentials proposed, and r²SCAN+rVV10, optB88-vdW and RPBE are single points on those structures. optB88-vdW is close kin to rev-vdW-DF2, so their agreement shows little. RPBE has no dispersion, so it binds large fragments too weakly, to the slab and to each other. A star marks what is adsorbed. Energies are electronic, with no zero-point energy unless they say so. PET-MAD ran with D3 dispersion. The slab is Mo100, with its lowest 50 atoms held, in a cell of 1.75 nm² by 25 Å, with a dipole correction. Its k-mesh is 2×2 shifted for structures and 3×3 for energies, which are extrapolated from a Gaussian smearing of 0.2 eV. Each energy had a search for lower electronic states. rev-vdW-DF2's also tested for a magnet, and the other methods have spin only where it found one. In a bond or a structure the slab's atoms are marked (s) and the layer's (l), and z is from the slab's highest atom under the layer alone. Atoms count as bonded within 1.22 times the sum of their covalent radii plus 0.1 Å, and hollows of different stacking aren't told apart. Wavenumbers are with the slab held still, so by the reduced mass the stretch of a bond to one of its atoms is too low, by up to about half where that atom is much the lighter. The layer is held still too, so the stretch of a heavy atom's bond to one of its light atoms can be several times too low. The layer's copies are spectators, and whatever the equation names is added to them. Every structure has that same count, which stay whole on the slab but are arranged anew, and its energy is taken against the layer alone, as its own search arranged it, which needn't be the lowest way. What is added can squeeze the spectators into the rest of a small cell, which can cost more than on a wide face at this coverage. Only a metal atom that is added, bare or in a complex, may bond to spectators, and not if one of its ligands is their like. Any other bond to one counts as another species, and so as another step. Whether such a layer would form, or last at a process's temperature, isn't tested here. Each reactant and product is at its lowest found, in a cell of its own with the whole layer. But Mo(CH2CHCH2)Cp(CO)2* was sought by landing the free molecule, so a lower form may lie behind a barrier. A path may pass through such a form, and the values still count from the given one.", "the_layer_alone_in_rev-vdW-DF2": {"copies_by_their_bonds": {"H to 3 Mo": 20}}, "search": "The learned potential PET-MAD began 32 scans, tried tops in 64 further arrangements of the spectators, and refined the lowest. Another search began from a low pose of Mo(CH2CHCH2)Cp(CO)2* that DFT had relaxed. DFT tried only the lowest few paths, and a lower one may exist. Moves between sites, of the spectators too, are taken to be faster than the step.", "known_errors": ["Against 15 barriers of small molecules on Ru, Rh, Ir and NiAl, derived from measurements (three are those of functionals that match molecular beams, one of them RPBE), the mean absolute error was 0.41 eV (46% of the mean size) in rev-vdW-DF2, 0.50 (55%) in r²SCAN+rVV10, 0.35 (39%) in optB88-vdW and 0.16 (18%) in RPBE. On average rev-vdW-DF2 put the 7 from the gas 0.56 eV (77%) too low, the 5 splittings on the surface 0.29 eV (31%) too low and the 3 recombinations 0.28 eV (22%) too high. In rev-vdW-DF2, 29 differences between them of over 0.2 eV (0.87 on average) were 58% off, and 86% had the right sign. So rev-vdW-DF2 missed our pass mark (0.2 eV and 25%, with differences under 50% off and 85% right in sign). RPBE met it. Trends between faces are barely tested. No measured case had a halogen, a precursor or a large ligand, or was on Mo or a silicide.", "In all 26 whole reactions that were checked against tabulated enthalpies (of metal halides, carbonyls and RuO₄), all four methods put the way from the gaseous precursor to the film too far uphill, by a mean 1.6 to 1.9 eV a molecule (47% to 57% of the mean size). Their spread doesn't show this error, and how it's shared among the steps is unknown.", "That check is of clean faces. Among spectators only two values were checked, water's binding among O on Ru and CO's barrier to burning among O on Rh (with 0.44 of a layer, against the measured 0.5), and the mean absolute error was 0.18 eV (20% of the mean size) in rev-vdW-DF2, 0.33 (37%) in r²SCAN+rVV10, 0.18 (21%) in optB88-vdW and 0.27 (30%) in RPBE. These are too few for a pass.", "A lower arrangement may exist. A fragment that is no step's reactant has seldom had such a start.", "Of 161 random states and tops on covered faces, a search twice as long from another seed found one lower by over 0.1 eV for 29 (18%), by 1.12 eV at most, and only a higher one for 25. It found one for 1 of the 2 that had none.", "In 14 random cases with no spin in the narrower cells, VASP's r²SCAN+rVV10 gave the saddles' heights over their two ends within 0.008 eV of this program's on average (1.0% of their mean size), and 0.04 eV at worst."], "outcome": "The top is a saddle that was converged on DFT's forces, with a negative curvature along its mode. DFT relaxations from its two sides gave the structures before and after it. Those could stop at 0.05 eV/Å, so either may be a shelf and no true minimum. The saddle's mode hardly changes the reacting Mo–C distance, so it's mainly another motion, such as a turn, a slide or an approach to the slab.", "top_above_the_reactants_eV": {"covered": {"r²SCAN+rVV10": 0.93, "optB88-vdW": 0.83, "RPBE": 0.64}}, "top_above_the_free_molecule_eV": {"covered": {"r²SCAN+rVV10": -3.57, "optB88-vdW": -2.77, "RPBE": -0.24, "signs": "agree"}}, "entrance": "PET-MAD pressed the molecule through the layer onto the slab and lifted it off in several ways, and DFT relaxed only the highest point of the lowest one or two, with the height of its centre held and springs that keep its bonds from stretching far, which can raise it. A point whose layer then moved by over 0.8 Å is passed over, so the easiest way in may be lower. It lay 3.6 Å from the slab, and at -0.34 eV against the free molecule in rev-vdW-DF2. So no clear barrier over the gas was seen, but the potential may hide one further in.", "rates": {"about": "By transition-state theory, at kT/h over the highest in free energy of the top and the two sides, with no tunnelling, diffusion or count of equivalent paths. Where two fragments meet, a constant is per site, and is to be multiplied by both coverages. The adsorbate's atoms vibrate harmonically on a rigid slab, with imaginary modes and those under 50 cm⁻¹ raised to that, which understates the entropy of what is loosely bound. They leave out the layer's own vibrations and the entropy of its arrangements. The products apart have no energy here, so no rise to them is counted.", "°C": [200, 300, 400], "forward": {"rev-vdW-DF2_zero_point_change_to_the_top_eV": 0.0, "rev-vdW-DF2_prefactor_over_the_top_at_300_°C_per_s": "1.3e+13", "log10_rate_constant_per_s": {"rev-vdW-DF2": [3.7, 5.4, 6.6], "r²SCAN+rVV10": [3.2, 4.9, 6.2], "optB88-vdW": [4.3, 5.8, 6.9], "RPBE": [6.3, 7.5, 8.4], "range": [3.1, 2.6, 2.2], "range_without_RPBE": [1.1, 0.9, 0.7]}}, "from_the_gas": {"about": "Of an ideal gas that is trapped at every collision, and then either leaves or takes this step, on 15 sites a nm². It assumes a free way to where the path begins, which may be a ready hole in the layer, so the real chance may be orders of magnitude lower.", "collisions_per_site_and_s_at_10_Pa": [5000.0, 4600.0, 4200.0], "log10_chance_per_collision_if_the_way_in_is_free": {"rev-vdW-DF2": [0.0, 0.0, 0.0], "r²SCAN+rVV10": [0.0, 0.0, 0.0], "optB88-vdW": [0.0, 0.0, 0.0], "RPBE": [-4.6, -5.1, -5.5], "range": [4.6, 5.1, 5.5], "range_without_RPBE": [0.0, 0.0, 0.0]}}}, "in_rev-vdW-DF2": {"apart": {"Mo(CH2CHCH2)Cp(CO)2*": "Mo to 4 Mo; C to 3 Mo (×3); H to 1 Mo; C to 1 Mo; C to 2 Mo; O to 1 Mo; O to 2 Mo"}, "along_the_path": {"before": {"eV_against_the_top_on_the_structures_mesh": -0.86, "parting_Mo1–C5_Å": 2.45, "bonded": "Mo to 4 Mo; C to 3 Mo (×3); H to 1 Mo; C to 1 Mo; C to 2 Mo; O to 1 Mo; O to 2 Mo"}, "top": {"eV_against_the_top_on_the_structures_mesh": 0.0, "parting_Mo1–C5_Å": 3.31, "bonded": "Mo to 3 Mo; C to 3 Mo (×2); H to 1 Mo (×2); C to 1 Mo; C to 2 Mo (×2); O to 1 Mo (×2)"}, "after": {"eV_against_the_top_on_the_structures_mesh": -0.2, "parting_Mo1–C5_Å": 3.47, "bonded": "Mo to 3 Mo; C to 3 Mo (×2); H to 1 Mo (×2); C to 1 Mo; C to 2 Mo (×2); O to 1 Mo (×2)"}}, "at_the_top": {"bonds_to_the_slab_Å": {"Mo1–Mo(s)": [2.68, 3.0, 3.31], "C2–Mo(s)": [2.38, 2.39, 2.42], "H3–Mo(s)": [2.07], "C5–Mo(s)": [2.2], "C7–Mo(s)": [2.33, 2.43], "H8–Mo(s)": [2.13], "C20–Mo(s)": [2.16, 2.36], "O21–Mo(s)": [2.18], "C22–Mo(s)": [2.11, 2.24, 2.4], "O23–Mo(s)": [2.13]}, "own_bonds_Å": {"C2–H3": 1.14, "C2–C5": 1.46, "C5–C7": 1.45, "Mo1–C10": 2.36, "Mo1–C12": 2.35, "C10–C12": 1.42, "Mo1–C14": 2.33, "C12–C14": 1.43, "Mo1–C16": 2.32, "C14–C16": 1.42, "Mo1–C18": 2.33, "C10–C18": 1.43, "C16–C18": 1.43, "Mo1–C20": 2.03, "C20–O21": 1.25, "Mo1–C22": 2.06, "C22–O23": 1.3}, "bader_charge_e": -2.13, "bader_charges_e": {"Mo1": 1.08, "C2": -0.41, "C5": -0.18, "C7": -0.35, "C10": -0.14, "C12": -0.1, "C14": -0.12, "C16": -0.1, "C18": -0.14, "C20": 0.18, "O21": -1.11, "C22": -0.12, "O23": -1.08}, "work_function_eV": {"the_layer_alone": 4.84, "with_it": 4.13}, "wavenumbers_cm-1": "75i 42 67 85 114 135 155 169 174 231 259 310 320 328 340 351 352 357 386 405 425 433 437 469 500 573 582 592 643 670 692 797 809 814 824 835 902 917 940 977 995 999 1000 1048 1052 1094 1109 1118 1135 1219 1245 1293 1330 1351 1356 1360 1408 1418 1423 2479 2646 2832 2984 3126 3137 3144 3154 3158 3162", "to_the_nearest_spectators_Å": ["H8–H(l) 2.11", "H3–H(l) 2.17", "H4–H(l) 2.22"]}}, "notes": ["The clean face's top is no saddle."], "doubts": ["Some of these results are doubtful; see the notes after them."], "notes_on_the_results": {"doubts": ["In rev-vdW-DF2 1 of 5 starts of Mo(CH2CHCH2)Cp(CO)2* didn't stay as they were. The lowest of those became MoCp(CO)2* + CH2CHCH2*, 0.17 eV above the given state, which may be short-lived.", "On PET-MAD 19 of 112 starts of Mo(CH2CHCH2)Cp(CO)2* on the clean face broke up, so it may split as it lands. Its state is only the lowest that stayed whole."]}, "run_times": ["a search for a fragment's layers with the learned potential PET-MAD (142 atoms): 2,122 s on 16 vCPUs (AMD EPYC).", "anneals by molecular dynamics, and relaxations with a learned potential, and not DFT (120 atoms): 104 s on one shared H100.", "relaxations with a learned potential, and not DFT (120 atoms): 1 s on one shared H100.", "rev-vdW-DF2 relaxation of a slab in our DFT code, 4 runs (120 atoms): 72 to 83 s each on 16 vCPUs (AMD EPYC).", "rev-vdW-DF2 single point on a slab in our DFT code, with a search for lower electronic states, 3 runs (120 atoms): 46 to 412 s each on 16 vCPUs (AMD EPYC).", "a search for a fragment's poses with the learned potential PET-MAD (123 atoms): 1,533 s on 16 vCPUs (AMD EPYC).", "a search for a step's saddles with the learned potential PET-MAD, 3 runs (123 to 143 atoms): 2,060 to 3,568 s each on 16 vCPUs (AMD EPYC).", "a search for a fragment's poses among spectators with the learned potential PET-MAD (143 atoms): 1,095 s on 16 vCPUs (AMD EPYC).", "rev-vdW-DF2 search for a saddle and its ends in our DFT code, with the learned potential PET-MAD choosing the steps, 2 runs (143 atoms): 5,253 to 9,069 s each on 16 vCPUs (AMD EPYC).", "r²SCAN+rVV10 single point on a slab in our DFT code, with a search for lower electronic states, 2 runs (120 to 143 atoms): 276 to 322 s each on 16 vCPUs (AMD EPYC).", "optB88-vdW single point on a slab in our DFT code, with a search for lower electronic states, 2 runs (120 to 143 atoms): 72 to 116 s each on 16 vCPUs (AMD EPYC).", "RPBE single point on a slab in our DFT code, with a search for lower electronic states, 2 runs (120 to 143 atoms): 81 to 230 s each on 16 vCPUs (AMD EPYC).", "a run of our DFT code that needed more memory (143 atoms): 299 s on 16 vCPUs (AMD EPYC).", "rev-vdW-DF2 single point on a slab in our DFT code, with a search for lower electronic states (143 atoms): 318 s on 32 vCPUs (AMD EPYC).", "rev-vdW-DF2 force constants of an adsorbate by finite differences in our DFT code, 4 runs (143 atoms): 1,044 to 1,740 s each on 16 vCPUs (AMD EPYC)."]}